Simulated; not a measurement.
{"formula": "C4H10Bi", "space_group": "P2_1/c", "property": "relaxed structure and formation energy", "method": {"name": "r²SCAN+rVV10", "program": "dft", "known_error": "On molecular and organic crystals with hydrogen in our tests, none with a Hubbard U, it put 14 formation energies 0.1 eV per atom below their measured enthalpies, and made volumes 5% too small, on average. Its competing phases and elements may have used any of our builds. Put on one zero, their energies agreed within 0.13 meV per atom in nine of ten, but about one magnetic run in fifty ended in another state."}, "notes": ["The values with spin–orbit coupling rest on a further run, with no atom moved. All the others leave it out.", "The hull is built from a list of measured and predicted phases of these elements, in the same method. Most of those were relaxed by a learned potential and then loosely by DFT, which in a few left the potential's cell as it was.", "Without spin–orbit coupling, which lowers free atoms of Tl, Pb, Bi and Po, the cohesive energy is too high.", "The formation energy leaves out zero-point energy, which matters with so much hydrogen.", "The cohesive energy is relative to free atoms, and not to free molecules.", "An organic compound can lie far above the hull and still keep, since its bonds change only over high barriers.", "The groups are judged by their atoms' distances, and leave out bonds to metals.", "A label such as C1 counts that element's sites, in the structure's order.", "Our list of phases has no other structure of this formula, so none was compared.", "Without spin–orbit coupling, the gap in r²SCAN+rVV10 of a compound of Pb, Bi or Po can be far wider than the real one, as it is in PbTe and Bi₂Te₃.", "With spin–orbit coupling a gap in r²SCAN+rVV10 is usually too narrow, so it needn't be nearer the real one than the gap without."], "structure": {"cell": {"a": 9.316, "b": 7.007, "c": 9.564, "beta": 113.25}, "sites": [["C", "4e", 0.1294, 0.1148, 0.3689], ["C", "4e", 0.1646, 0.6192, 0.4985], ["C", "4e", 0.223, 0.1039, 0.5392], ["C", "4e", 0.3022, 0.672, 0.4592], ["Bi", "4e", 0.4423, 0.5838, 0.1135], ["H", "4e", 0.0193, 0.1924, 0.3415], ["H", "4e", 0.0811, 0.7365, 0.476], ["H", "4e", 0.0984, 0.5265, 0.8175], ["H", "4e", 0.1003, 0.4972, 0.4318], ["H", "4e", 0.1549, 0.0428, 0.5988], ["H", "4e", 0.1938, 0.1881, 0.3109], ["H", "4e", 0.2023, 0.5802, 0.6185], ["H", "4e", 0.264, 0.2439, 0.5886], ["H", "4e", 0.2654, 0.7175, 0.3409], ["H", "4e", 0.3834, 0.5529, 0.4781]], "relaxed_in": "r²SCAN+rVV10", "before_relaxation": {"source": "a measured one from the Crystallography Open Database", "space_group": "P2_1/c", "cell": {"a": 9.382, "b": 7.377, "c": 9.731, "beta": 112.64}, "sites": [["C", "4e", 0.1369, 0.118, 0.3729], ["C", "4e", 0.1797, 0.6272, 0.5017], ["C", "4e", 0.2287, 0.1049, 0.5379], ["C", "4e", 0.3082, 0.6893, 0.4588], ["Bi", "4e", 0.4415, 0.576, 0.1104], ["H", "4e", 0.0422, 0.1872, 0.3546], ["H", "4e", 0.1052, 0.726, 0.4861], ["H", "4e", 0.1101, 0.5041, 0.8312], ["H", "4e", 0.128, 0.523, 0.4403], ["H", "4e", 0.1595, 0.0598, 0.5856], ["H", "4e", 0.1987, 0.1794, 0.3254], ["H", "4e", 0.2213, 0.5919, 0.6069], ["H", "4e", 0.2618, 0.2286, 0.5765], ["H", "4e", 0.2658, 0.7302, 0.3538], ["H", "4e", 0.3796, 0.5871, 0.4674]]}}, "values": {"formation_energy_eV_per_atom": -0.082, "energy_above_hull_meV_per_atom": 133, "cohesive_energy_eV_per_atom": 3.86, "band_gap_eV": 2.74, "gap_is_direct": true, "least_direct_gap_eV": 2.74, "density_g_per_cm3": 3.09, "volume_Å3_per_atom": 9.56, "magnetic_order": "none", "formation_energy_with_spin_orbit_eV_per_atom": -0.073, "band_gap_with_spin_orbit_eV": 2.46, "least_direct_gap_with_spin_orbit_eV": 2.46, "covalent_groups_of_non_metals_per_formula_unit": {"C2H5": 2}, "dimensions_of_bonding": 0, "is_polar": false, "nearest_neighbours_Å": {"C–H": 1.09, "C–Bi": 2.29}, "neighbours": {"C1 and C2": "3 H at 1.09 to 1.10 Å and 1 C at 1.52 Å", "C3 and C4": "2 H at 1.09 Å (108° apart), 1 C at 1.52 Å and 1 Bi at 2.29 to 2.30 Å (C–C–Bi 110 to 115°)", "Bi": "2 C at 2.29 and 2.30 Å (91° apart) and 1 Bi at 3.01 Å [2 more C at 3.16 to 3.24 Å]", "H1, H2, H3, H4, H5, H6, H7, H8, H9 and H10": "1 C at 1.09 to 1.10 Å"}, "lowest_mixture_of_other_formulas": [{"formula": "CH4", "space_group": "I-43m", "share_of_atoms": 0.833, "formation_energy_eV_per_atom": -0.258, "structure_is_from": "the Materials Project"}, {"formula": "C", "share_of_atoms": 0.1}, {"formula": "Bi", "share_of_atoms": 0.067}], "energy_above_that_mixture_meV_per_atom": 133}, "measured": ["Measured at 170 K: a = 9.382 Å, b = 7.377 Å, c = 9.731 Å and β = 112.64° (Kuczkowski et al., Organometallics, 2011; COD 4065117). The relaxed volume is 7.7% smaller. In the measured cell, the relaxed fractional coordinates put every atom but H within 0.15 Å of its measured place, and every H within 0.31 Å. A measured place of H is often rough, above all where it was found with X-rays, which hardly see H and put it too near the atom that it is bonded to."], "notes_on_the_results": {"notes": ["DFT reaches this structure both by itself and after a learned potential has taken the relaxation's first steps. No distortion of lower symmetry was looked for, except any that an order of spins or orbitals brings, so the crystal may be unstable against one.", "Its volume ends 8% smaller than in the measured structure from which it began. The calculation leaves out thermal and zero-point expansion.", "The strongest bonds, judged by their lengths, form separate C₈Bi₂H₂₀ groups, and the shortest contact between those is H–H at 2.17 Å. Between atoms other than H it is C–C at 3.50 Å.", "The formation energy is relative to graphite, rhombohedral Bi and H₂ molecules.", "No moments survive from a start with parallel spins.", "The band gap is direct, at the zone-boundary point k = (0.5, 0, 0). Here k is in the reciprocal axes of the conventional cell."]}, "run_times": {"relaxation_and_ground_state": ["The learned potential PET-MAD, first guess at the structure, which DFT may not use (60 atoms): 22 s on 4 vCPUs (Intel Xeon).", "r²SCAN+rVV10 single point, 3 runs (60 atoms): from 8 s (18 k-points) to 12 s (3×3×3 k-mesh, spin-polarised) on 16 vCPUs (AMD EPYC), summing to 31 s.", "r²SCAN+rVV10 relaxation, 5 runs (60 atoms): from 11 s (24 k-points, 2 steps) to 23 s (16 k-points, 11 steps) on 16 vCPUs (AMD EPYC), summing to 84 s.", "r²SCAN+rVV10 single point with band energies, 2 runs (60 atoms, 24 k-points): 12 s (bands at 30 k-points) and 16 s (bands at 69 k-points) on 16 vCPUs (AMD EPYC).", "r²SCAN+rVV10+SOC single point with band energies, 2 runs (60 atoms, 18 k-points): 16 s (bands at 11 k-points) and 26 s (with a search for the band edges over many further k-points) on 16 vCPUs (AMD EPYC).", "Together these used 51 vCPU-minutes."]}}